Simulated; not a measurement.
{"formula": "NbPt9Zn2", "space_group": "P4/mmm", "property": "plasma frequency and Fermi velocity", "method": {"name": "r²SCAN", "program": "The DFT code and BoltzTraP2 26.3.1", "known_error": "In our tests on 28 metals, its plasma frequencies missed the measured ones by 13% in the median and were mostly too high, most of all in the magnets Fe and FeSn, at 1.7 and 2.6 times the measured."}, "notes": ["BoltzTraP2 interpolated the bands from 760 irreducible k-points. The sums over the Fermi surface are at 300 K, without spin–orbit coupling. The plasma frequency is Drude's, unscreened. All electrons are taken to have one mean free path λ, which isn't calculated. Correlations that make electrons heavier are left out."], "structure": {"cell": {"a": 3.929, "c": 11.696}, "sites": [["Nb", "1a", 0, 0, 0], ["Pt", "1c", 0.5, 0.5, 0], ["Pt", "2e", 0, 0.5, 0.5], ["Pt", "2h", 0.5, 0.5, 0.3343], ["Pt", "4i", 0, 0.5, 0.1669], ["Zn", "2g", 0, 0, 0.3401]], "relaxed_in": "r²SCAN", "starting_structure": "a calculated one from the Alexandria database"}, "values": {"plasma_frequency_eV": 4.05, "rms_fermi_velocity_1e5_m_per_s": 3.81, "resistivity_times_mean_free_path_1e-16_ohm_m2": 12.6, "lowest_plasma_frequency_eV": 3.49, "highest_plasma_frequency_eV": 4.31, "resistivity_times_mean_free_path_along_best_axis_1e-16_ohm_m2": 11.0, "resistivity_times_mean_free_path_along_worst_axis_1e-16_ohm_m2": 17.6}, "ground_state": {"method": "r²SCAN", "program": "dft", "energy_above_hull_meV_per_atom": 0, "magnetic_order": "none"}, "notes_on_the_results": {"notes": ["The plasma frequency is 4.31 eV in the ab plane and 3.49 along c, with a root mean square of 4.05. On their own k-mesh, these sums have 0.65 states per eV and atom at the Fermi level.", "The resistivity times λ is 11.0 × 10⁻¹⁶ Ω m² in the ab plane and 17.6 along c, with a harmonic mean of 12.6."]}, "run_times": {"this_property": ["r²SCAN single point with band energies (12 atoms, 256 k-points, bands at 56 k-points): 23 s on 4 vCPUs (AMD EPYC).", "r²SCAN single point with band energies, 6 runs (12 atoms, 256 k-points): from 12 s (bands at 126 k-points) to 26 s (bands at 320 k-points) on 16 vCPUs (AMD EPYC), summing to 2.1 min.", "BoltzTraP2, band interpolation and Boltzmann transport, 4 runs (12 atoms): from 4 s (11 bands, 56 irreducible k-points) to 8 s (10 bands, 760 irreducible k-points) on 4 vCPUs (AMD EPYC), summing to 21 s.", "Together these used 37 vCPU-minutes."]}}